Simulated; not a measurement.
{"formula": "Ni4Zn3Ga", "space_group": "Pmma", "property": "orbital make-up of the electronic states", "method": {"name": "r²SCAN, with Löwdin's projections of the states", "program": "our DFT code", "known_error": "In our tests on 61 crystals, our DFT code and VASP agreed within 0.05 eV on a centre and 1 point on a share nine times in ten, but another choice of orbitals often changes a share by 10 to 60% of itself, and typically moves a centre by 0.1 eV, or by 0.3 for an early metal's d and 0.7 for a metal's p."}, "notes": ["Our DFT code projects the states on free atoms' orbitals, made orthogonal by Löwdin's method, and our own script averages over energy, so counts and shares are approximate.", "A shell's centre is the mean energy of the middle 80% of its filled states, over all its element's atoms, and its marks are the means around their 10% and 90% points. Its count includes its share of the bonds, so a formally empty shell has one too.", "In our tests against measurement (in arXiv:1505.05245 and arXiv:2007.11150), r²SCAN put the d states of Zn and Cd 1.6 to 3.2 eV too high.", "Energies are from the Fermi level, and states are counted down to −12 eV, or −17 for Zn 3d, Ga 4s and Ga 4p. A shell may have gaps between its marks, so its centre is a mean and needn't be a level. Weight in a distant band can pull a mark far out, and the centre too.", "Densities of states are of both spins, and are converged to about 5%, except beside narrow peaks and in dips. Those at the Fermi level are averaged over about 0.1 eV, so beside a steep edge they take in its tail.", "The rest of the states lies in shells that aren't named, such as most elements' outer s, or in no orbital, as between the atoms. Most metals' empty p shells aren't projected on, so their neighbours' counts and shares take in part of that weight."], "caution": "The crystal's structure or ground state is in some doubt; see the notes after the results.", "values": {"filled_shells": {"Ni 3d": {"electrons_per_atom": 9.0, "centre_eV": -1.9, "lower_mark_eV": -3.5, "upper_mark_eV": -0.9}, "Zn 3d": {"electrons_per_atom": 10.0, "centre_eV": -7.52, "lower_mark_eV": -8.0, "upper_mark_eV": -6.8}, "Ga 4s": {"electrons_per_atom": 1.4, "centre_eV": -7.7, "lower_mark_eV": -10.2, "upper_mark_eV": -3.5}, "Ga 4p": {"electrons_per_atom": 3.0, "centre_eV": -4.36, "lower_mark_eV": -8.0, "upper_mark_eV": -1.3}}, "states_at_the_fermi_level_per_eV_per_atom": 0.34, "mean_states_per_eV_per_atom_in_ranges_from_the_fermi_level": {"−1.5 to 0 eV": 1.26, "−0.3 to 0 eV": 0.41, "0 to 0.3 eV": 0.37, "0 to 1.5 eV": 0.33}, "shares_at_the_fermi_level_percent": {"Ni 3d": 60, "Ga 4p": 11, "Ga 4s": 1, "Zn 3d": 1, "the rest": 26}, "states_at_the_fermi_level_per_eV_per_atom_of_its_element": {"Ni 3d": 0.41, "Zn 3d": 0.011, "Ga 4s": 0.038, "Ga 4p": 0.31}}, "structure": {"cell": {"a": 8.287, "b": 5.369, "c": 4.191}, "sites": [["Ni", "4g", 0, 0.2519, 0], ["Ni", "4k", 0.25, 0.2523, 0.4245], ["Zn", "2c", 0, 0, 0.5], ["Zn", "2e", 0.25, 0, 0.9322], ["Zn", "2f", 0.25, 0.5, 0.9327], ["Ga", "2d", 0, 0.5, 0.5]], "relaxed_in": "r²SCAN", "starting_structure": "a calculated one from the Alexandria database"}, "ground_state": {"method": "r²SCAN", "program": "our DFT code", "energy_above_hull_meV_per_atom": 6, "magnetic_order": "none"}, "notes_on_the_results": {"notes": ["Within 1.5 eV of the Fermi level the density of states, per eV and atom and averaged over about 0.1 eV, is highest (3.12) at −1.25 eV. It stays above half of that from −1.83 to −1.02 eV, which reaches beyond those 1.5 eV. Within 1.5 eV of the Fermi level it is lowest (0.24) at the upper end of that range.", "The remaining notes are on the crystal's structure and ground state.", "Another structure of this formula, one from our own calculations in space group Cmcm, lies 5 meV per atom below the crystal."]}, "run_times": {"this_property": ["Our DFT code, r²SCAN single point with density of states (16 atoms, 315 k-points, 1,536-point k-mesh for the density of states): 96 s on 16 vCPUs (Intel Xeon)."]}}